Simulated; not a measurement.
{"formula": "Y2NiIr2", "space_group": "C2/c", "property": "relaxed structure and formation energy", "method": {"name": "r²SCAN", "program": "dft", "known_error": "On alloys and other crystals with few anions or none in our tests, it missed measured formation enthalpies by 0.05 eV per atom and volumes by 1.5% on average. Its competing phases and elements may have used any of our builds. Put on one zero, their energies agreed within 0.13 meV per atom in nine of ten, but about one magnetic run in fifty ended in another state."}, "notes": ["A learned potential took the relaxation's first steps, and DFT finished it. No distortion of lower symmetry was looked for, except any that an order of spins or orbitals brings, so the crystal may be unstable against one.", "The values with spin–orbit coupling rest on a further run, with no atom moved. All the others leave it out.", "The hull is built from a list of measured and predicted phases of these elements, in the same method. Most of those were relaxed by a learned potential and then loosely by DFT, which in a few left the potential's cell as it was.", "In our tests the cohesive energies of 22 transition metals missed by 0.4 eV per atom on average, and a compound carries its elements' errors in proportion.", "The states at the Fermi level are averaged over about 0.1 eV.", "The formation energy is relative to hcp Y (ferromagnetic in r²SCAN, unlike the real metal; the moments lower that metal by about 40 meV per Y atom), ferromagnetic fcc Ni and fcc Ir.", "Our list of phases has no other structure of this formula, so none was compared."], "structure": {"cell": {"a": 9.45, "b": 5.348, "c": 7.846, "beta": 104.81}, "sites": [["Y", "8f", 0.1485, 0.139, 0.1514], ["Ni", "4e", 0, 0.6439, 0.25], ["Ir", "8f", 0.1307, 0.3678, 0.504]], "relaxed_in": "r²SCAN", "before_relaxation": {"source": "a calculated one from the Alexandria database", "space_group": "C2/c", "cell": {"a": 9.509, "b": 5.396, "c": 7.886, "beta": 104.82}, "sites": [["Y", "8f", 0.1487, 0.1385, 0.1515], ["Ni", "4e", 0, 0.6482, 0.25], ["Ir", "8f", 0.131, 0.3679, 0.504]]}}, "values": {"formation_energy_eV_per_atom": -0.666, "energy_above_hull_meV_per_atom": 86, "cohesive_energy_eV_per_atom": 6.09, "band_gap_eV": 0.0, "states_at_fermi_level_per_eV_per_atom": 0.68, "unenhanced_sommerfeld_coefficient_mJ_per_K2_per_mol_of_atoms": 1.61, "density_g_per_cm3": 10.76, "volume_Å3_per_atom": 19.17, "magnetic_order": "none", "formation_energy_with_spin_orbit_eV_per_atom": -0.665, "band_gap_with_spin_orbit_eV": 0.0, "states_at_fermi_level_with_spin_orbit_per_eV_per_atom": 0.65, "dimensions_of_bonding": 3, "is_polar": false, "nearest_neighbours_Å": {"Ni–Ir": 2.53, "Y–Ir": 2.87}, "neighbours": {"Y": "6 Ir at 2.87 to 3.07 Å, 4 Ni at 3.18 to 3.31 Å and 5 Y at 3.42 to 3.62 Å", "Ni": "4 Ir (2 at 2.53 and 2 at 2.54 Å) and 8 Y at 3.18 to 3.31 Å [distorted icosahedron]", "Ir": "2 Ni at 2.53 and 2.54 Å, 2 Ir at 2.60 and 2.83 Å and 6 Y at 2.87 to 3.07 Å"}, "lowest_mixture_of_other_formulas": [{"formula": "YNiIr", "space_group": "Imma", "share_of_atoms": 0.48, "formation_energy_eV_per_atom": -0.673, "structure_is_from": "Alexandria"}, {"formula": "Y4Ir3", "space_group": "R-3m", "share_of_atoms": 0.28, "formation_energy_eV_per_atom": -0.859, "structure_is_from": "Alexandria"}, {"formula": "Y2NiIr3", "space_group": "R-3m", "share_of_atoms": 0.24, "formation_energy_eV_per_atom": -0.785, "structure_is_from": "Alexandria"}], "energy_above_that_mixture_meV_per_atom": 86}, "notes_on_the_results": {"notes": ["No lower state came from starting with parallel or opposed spins."]}, "run_times": {"relaxation_and_ground_state": ["The learned potential PET-OMat, first guess at the structure, which DFT may not use (10 atoms): 8 s on 4 vCPUs (Intel Xeon).", "r²SCAN single point, 3 runs (10 atoms): from 13 s (192 k-points, light settings) to 25 s (64 k-points, spin-polarised) on 4 vCPUs (Intel Xeon), summing to 62 s.", "r²SCAN single point, 9 runs: from 12 s (10 atoms, 192 k-points, spin-polarised, light settings) to 2.1 min (20 atoms, 120 k-points, spin-polarised, light settings) on 16 vCPUs (Intel Xeon), summing to 5.8 min.", "r²SCAN relaxation (10 atoms, 200 k-points, 6 steps): 20 s on 16 vCPUs (Intel Xeon).", "r²SCAN single point with band energies (10 atoms, 240 k-points, bands at 320 k-points): 35 s on 16 vCPUs (Intel Xeon).", "r²SCAN single point with density of states (10 atoms, 108 k-points, 864-point k-mesh for the density of states): 11 s on 16 vCPUs (Intel Xeon).", "r²SCAN+SOC single point with density of states (10 atoms, 108 k-points, 864-point k-mesh for the density of states): 59 s on 16 vCPUs (Intel Xeon).", "Together these used 2.2 vCPU-hours."]}}